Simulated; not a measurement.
{"formula": "La5Mo2O12", "space_group": "P1", "property": "lattice thermal conductivity", "of": {"temperature_K": 600}, "method": {"name": "the phonons' Boltzmann equation with three-phonon, four-phonon and isotope scattering but none by spins, and wave-like tunnelling between branches, on forces from r²SCAN+U", "program": "The DFT code, phono3py 4.13 and FourPhonon 1.3, with our own scripts for the force constants", "known_error": "In our test of r²SCAN near 300 K on 7 crystals with such strongly damped phonons, it was typically a factor of 1.4 from the measured value, and mostly too low. None of those was a metal or a magnet, or held hydrogen."}, "notes": ["The crystal is taken as perfectly ordered, and any mixing of its elements on one kind of site, as in a solid solution, would usually lower the conductivity, and greatly if their masses differ widely.", "The conductivity is a mean over directions, for the perfect lattice as it is at 0 K, whether or not that survives to this temperature.", "The force constants were fitted to the forces in 140 randomly displaced supercells, with Born charges found by perturbation theory with PBEsol+U, on the crystal as relaxed in that, with a U of 4.38 eV on Mo.", "The forces are those of the antiferromagnetic state that was calculated, at 0 K. Heat that the spins carry is left out, and so is their scattering of phonons. That scattering would lower the lattice's part, above all where the spins are disordered. In our test at 300 K, MnF₂, MnO and MnTe, and NiO and Fe₂O₃ with a U, came out at 0.7 to 1.4 times their measured conductivities, but Cr₂O₃ at 3.4 times.", "The strongest bonds set the cubic forces' share, which says little of a loosely held atom.", "The carriers' medians are weighted by the heat that each mode carries, and that of the free path needn't be the product of the other two. These medians follow whichever modes still carry the heat, so more scattering can raise them.", "Branches are counted from the lowest at each wavevector.", "The phonons' mesh has 343 wavevectors, and a listed mode's share of the heat is that of all its equivalent wavevectors together. The modes nearest Γ also stand for the longer waves that the mesh misses, so their shares, and those of the lowest frequencies, depend on the mesh.", "Tunnelling between branches is in the conductivity, and is left out of the shares of the heat and of the medians.", "An element's sites are numbered in the order in which the structure lists them.", "The heat capacity and the diffusivity too are the vibrations' alone.", "Wavevectors q are in the reciprocal axes of the conventional cell.", "The remaining notes are on the crystal's structure and ground state.", "The gap in r²SCAN+U may be too narrow, but a U on Mo or W can also open a gap in a crystal that is really a metal.", "r²SCAN+U can choose the wrong magnetic order, or give one to a crystal that really has none.", "With a U, an order of the d orbitals can distort a crystal far more than it really does."], "caution": "Some of these results are doubtful; see the notes after them.", "structure": {"cell": {"a": 6.127, "b": 7.141, "c": 7.823, "alpha": 105.71, "beta": 90.06, "gamma": 115.33}, "sites": [["La", "1a", 0, 0, 0], ["La", "1a", 0.0043, 0.9998, 0.5273], ["La", "1a", 0.3819, 0.7656, 0.7167], ["La", "1a", 0.388, 0.7633, 0.1893], ["La", "1a", 0.6922, 0.3826, 0.8552], ["Mo", "1a", 0.4666, 0.3814, 0.359], ["Mo", "1a", 0.9382, 0.3821, 0.3531], ["O", "1a", 0.1005, 0.6964, 0.9384], ["O", "1a", 0.1214, 0.7045, 0.4385], ["O", "1a", 0.2001, 0.3802, 0.525], ["O", "1a", 0.2096, 0.3842, 0.1835], ["O", "1a", 0.2857, 0.0764, 0.2803], ["O", "1a", 0.2895, 0.0734, 0.7811], ["O", "1a", 0.5914, 0.6868, 0.4321], ["O", "1a", 0.5987, 0.6924, 0.9354], ["O", "1a", 0.6912, 0.3846, 0.541], ["O", "1a", 0.6982, 0.3781, 0.1764], ["O", "1a", 0.7858, 0.0676, 0.7757], ["O", "1a", 0.7995, 0.0592, 0.2827]], "relaxed_in": "r²SCAN+U (U = 2.7 eV on Mo)", "starting_structure": "a calculated one from the Alexandria database"}, "values": {"conductivity_W_per_m_K": 2.4, "conductivity_by_axis_W_per_m_K": {"a": 2.2, "b": 2.6, "c": 2.2}, "principal_conductivities_W_per_m_K": [2.1, 2.3, 2.7], "isotopically_pure_conductivity_W_per_m_K": 2.4, "conductivity_in_100_nm_grains_W_per_m_K": 2.0, "conductivity_by_axis_within_one_100_nm_grain_W_per_m_K": {"a": 1.9, "b": 2.2, "c": 1.7}, "frequency_below_which_heat_is_carried_in_100_nm_grains_cm-1": {"50%": 58, "90%": 172}, "percent_of_heat_by_the_lowest_three_branches_in_100_nm_grains": 71, "lattice_thermal_diffusivity_mm2_per_s": 0.94, "isochoric_heat_capacity_MJ_per_m3_K": 2.52, "heat_carriers": {"median_free_path_nm": 20, "median_speed_km_per_s": 2.8, "median_lifetime_ps": 5.9, "percent_of_heat_capacity_that_carries_half_the_heat": 0.5}, "frequency_below_which_heat_is_carried_cm-1": {"50%": 51, "90%": 139}, "percent_of_heat_by_frequency_cm-1": {"0 to 50": 48, "50 to 100": 36, "100 to 150": 7, "150 to 200": 2, "200 to 250": 1, "250 to 300": 1, "300 to 350": 1, "over 350": 4}, "percent_of_heat_by_branch": {"1": 23, "2": 29, "3": 25, "4": 3, "5": 3, "6": 1, "7 to 57": 15}, "modes_that_carry_the_most_heat": [{"branch": 3, "at": "q = (0, 0, 1/7)", "equivalent_wavevectors": 2, "frequency_cm-1": 36, "speed_km_per_s": 5.6, "lifetime_ps": 22, "percent_of_heat": 4.8}, {"branch": 3, "at": "q = (0, 1/7, 0)", "equivalent_wavevectors": 2, "frequency_cm-1": 48, "speed_km_per_s": 6.0, "lifetime_ps": 12, "percent_of_heat": 3.4}, {"branch": 3, "at": "q = (0, 1/7, −1/7)", "equivalent_wavevectors": 2, "frequency_cm-1": 51, "speed_km_per_s": 5.8, "lifetime_ps": 12, "percent_of_heat": 3.1}, {"branch": 2, "at": "q = (0, 0, 1/7)", "equivalent_wavevectors": 2, "frequency_cm-1": 19, "speed_km_per_s": 3.0, "lifetime_ps": 40, "percent_of_heat": 2.4}, {"branch": 1, "at": "q = (0, 0, 1/7)", "equivalent_wavevectors": 2, "frequency_cm-1": 17, "speed_km_per_s": 2.7, "lifetime_ps": 38, "percent_of_heat": 1.9}, {"branch": 1, "at": "q = (0, 1/7, 0)", "equivalent_wavevectors": 2, "frequency_cm-1": 22, "speed_km_per_s": 3.0, "lifetime_ps": 25, "percent_of_heat": 1.9}, {"branch": 3, "at": "q = (1/7, 0, 0)", "equivalent_wavevectors": 2, "frequency_cm-1": 47, "speed_km_per_s": 5.3, "lifetime_ps": 6.4, "percent_of_heat": 1.7}, {"branch": 2, "at": "q = (0, 1/7, 0)", "equivalent_wavevectors": 2, "frequency_cm-1": 24, "speed_km_per_s": 3.0, "lifetime_ps": 22, "percent_of_heat": 1.6}], "heat_capacity_weighted_anharmonic_linewidth_percent_of_frequency": 6.2, "cubic_forces_at_classical_thermal_displacements_percent_of_harmonic": 24, "four_phonon_percent_of_heat_carrying_phonons_scattering": 8, "tunnelling_percent_of_conductivity": 26}, "ground_state": {"method": "r²SCAN+U", "program": "dft", "energy_above_hull_meV_per_atom": 0, "magnetic_order": "antiferromagnetic"}, "notes_on_the_results": {"notes": ["Those differ slightly, which adds to the error of any difference between the runs, and can by itself fail a check.", "The direction of the lowest principal value lies 33° from c.", "The conductivity would be 6% higher without four-phonon scattering, and unchanged in the relaxation-time approximation.", "Our own correction for the longest sound waves, which phono3py's mesh samples poorly, gives 13% of the conductivity.", "The grains' walls are taken to scatter every phonon. The conductivity in grains includes 0.63 W/(m K) of tunnelling, which was calculated again with the walls' scattering added to the modes' widths. The values by axis within one grain include tunnelling.", "Tunnelling isn't calculated again for the mean values without four-phonon scattering and with one isotope of each element, but is held at 0.63 W/(m K).", "By the fitted force constants, the lowest optical mode at Γ is 86 cm⁻¹, moving the atoms mostly along a, with 55% of its kinetic energy on Mo (28% on Mo1 and 27% on Mo2), 30% on La (18% on La5) and 14% on O; and the lowest mode of the waves that double the cell, at q = (0, 0, 1/2), is 56 cm⁻¹, moving the atoms mostly along a, with 42% of its kinetic energy on La (20% on La4 and 11% on La1), 39% on Mo (20% on Mo1 and 19% on Mo2) and 19% on O. A mode can be low because its atoms are heavy, so these shares needn't show which atom is held most loosely.", "At 600 K its phonons are strongly damped. Heat then also shifts their frequencies, which is left out, and can change the value by a third or more.", "A separate calculation of its harmonic spectrum, by frozen waves, found no imaginary mode at its own wavevectors.", "The remaining notes are on the crystal's structure and ground state.", "The crystal's structure is within 0.1 Å of space group C2.", "The crystal's relaxation began in space group C2/m with 19 atoms in the primitive cell, and didn't keep that symmetry.", "A U works against bonds between atoms of Mo or W, and favours moments in their place. In this crystal, atoms of Mo or W have moments, and their polyhedra share edges or faces. Not all such neighbours really bond. But if these do, their moments, their couplings and the gap may be false, and a form with shorter bonds may be more stable. An oxide may also seem much more stable than it is: of 36 with such moments, the U lowered the energy above the hull in 28, and by over 100 meV per atom in 11."]}, "run_times": {"this_property": ["Drawing of randomly displaced supercells: 9 s on 4 vCPUs (Intel Xeon).", "r²SCAN+U single point, 143 runs (spin-polarised): from 78 s (114 atoms, 4 k-points) to 23 min (190 atoms, 4 k-points) on 16 vCPUs (AMD EPYC), summing to 12 h.", "r²SCAN+U single point (190 atoms, 2×2×2 k-mesh, spin-polarised): 26 min on 32 vCPUs (AMD EPYC).", "r²SCAN+U single point (152 atoms, 4 k-points, spin-polarised): 41 min on 16 vCPUs (AMD EPYC).", "r²SCAN+U single point (152 atoms, 4 k-points, spin-polarised): 69 min on 32 vCPUs (Intel Xeon).", "r²SCAN+U single point, with its SCF unconverged (152 atoms, 4 k-points, spin-polarised): 53 min on 16 vCPUs (AMD EPYC).", "PBEsol+U single point, 2 runs (38 atoms, 18 k-points, spin-polarised): 17 to 18 s each on 16 vCPUs (AMD EPYC).", "PBEsol+U search for the lowest filling of the orbitals (38 atoms, 4 k-points, spin-polarised, light settings): 2.6 min on 4 vCPUs (AMD EPYC).", "PBEsol+U relaxation, 2 runs (38 atoms, spin-polarised): 68 s (18 k-points, 12 steps) and 81 s (80 k-points, 2 steps) on 16 vCPUs (AMD EPYC).", "PBEsol+U single point with band energies, 2 runs (38 atoms, 80 k-points, spin-polarised): 2.1 min (bands at 60 k-points) and 3.0 min (bands at 105 k-points) on 16 vCPUs (AMD EPYC).", "PBEsol+U DFPT permittivity and Born charges with their ground state (38 atoms, 32 k-points, further k-points of its own for the field's response, spin-polarised): 2.3 min on 16 vCPUs (AMD EPYC).", "phono3py and FourPhonon, phonon Boltzmann transport with three-phonon scattering and randomly sampled four-phonon processes, after a fit of force constants to given forces (19 atoms, 343 three-phonon q-points): 43 min on 32 vCPUs (Intel Xeon).", "Together these used 296 vCPU-hours."]}}